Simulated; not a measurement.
{"formula": "C28H20Fe2N4O20Sr", "space_group": "P-1", "property": "effective masses", "method": {"name": "r²SCAN+rVV10 without spin–orbit coupling or phonons, as the bare bands' conductivity masses, averaged over each edge's carriers at 300 K", "program": "The DFT code and BoltzTraP2 26.3.1"}, "notes": ["A carrier's mass is the harmonic mean over directions.", "The distance to the next band is the least at one k-point, among the states within 0.1 eV of the edge.", "The moments are held in their order, which a real crystal may have lost at 300 K. Another order, even of nearly the same energy, can halve or double a heavy mass.", "Values are capped at 50 mₑ. A heavier mass is only rough, and the interpolation's noise can make it far too light.", "Coordinates of k are in the reciprocal axes of the conventional cell.", "The remaining notes are on the crystal's structure and ground state.", "Without a U, the gap in r²SCAN+rVV10 of a compound with moments on an open d shell can be several times too narrow.", "r²SCAN+rVV10 can choose the wrong magnetic order, or give one to a crystal that really has none."], "caution": "Some of these results are doubtful; see the notes after them.", "values": {"electron_mass_mₑ": "over 50", "electron_masses_by_direction_mₑ": {"along a": "over 50", "at 8° from [01−1]": "over 50", "at 23° from [111]": "over 50"}, "electron_density_of_states_mass_mₑ": 18, "effective_density_of_conduction_states_at_300_K_per_cm3": 1.9e+21, "conduction_bottom_at": "zone-boundary point k = (0.5, 0, −0.5)", "distance_to_the_next_conduction_band_of_its_spin_eV": 0.13, "hole_mass_mₑ": "over 50", "hole_masses_by_direction_mₑ": {"along c": "over 50", "at 8° from [1−10]": "over 50", "at 23° from the normal to the bc plane": "over 50"}, "hole_density_of_states_mass_mₑ": 21, "effective_density_of_valence_states_at_300_K_per_cm3": 2.3e+21, "valence_top_at": "zone-boundary point k = (0.5, −0.5, 0.5)", "distance_to_the_next_valence_band_of_its_spin_eV": 0.04}, "structure": {"cell": {"a": 8.012, "b": 9.541, "c": 11.623, "alpha": 104.52, "beta": 98.14, "gamma": 112.2}, "sites": [["Sr", "1a", 0, 0, 0], ["Fe", "2i", 0.464, 0.771, 0.2284], ["C", "2i", 0.1145, 0.4184, 0.8061], ["C", "2i", 0.1994, 0.3191, 0.7668], ["C", "2i", 0.2242, 0.5765, 0.8792], ["C", "2i", 0.2668, 0.9913, 0.2718], ["C", "2i", 0.2781, 0.0188, 0.5389], ["C", "2i", 0.3012, 0.4324, 0.1012], ["C", "2i", 0.2961, 0.6308, 0.5469], ["C", "2i", 0.3053, 0.6243, 0.4273], ["C", "2i", 0.4215, 0.1241, 0.3788], ["C", "2i", 0.4186, 0.6339, 0.9081], ["C", "2i", 0.4237, 0.1382, 0.5008], ["C", "2i", 0.4322, 0.7585, 0.6445], ["C", "2i", 0.4587, 0.1931, 0.0183], ["C", "2i", 0.4936, 0.5271, 0.8666], ["O", "2i", 0.079, 0.2524, 0.4004], ["O", "2i", 0.1362, 0.8558, 0.8403], ["O", "2i", 0.1343, 0.017, 0.2296], ["O", "2i", 0.1437, 0.9038, 0.4608], ["O", "2i", 0.1848, 0.2964, 0.0363], ["O", "2i", 0.2618, 0.5507, 0.1439], ["O", "2i", 0.2843, 0.8633, 0.2269], ["O", "2i", 0.3073, 0.0467, 0.6558], ["O", "2i", 0.3722, 0.1017, 0.0697], ["O", "2i", 0.4534, 0.1481, 0.9038], ["N", "2i", 0.3844, 0.373, 0.7983], ["N", "2i", 0.441, 0.7392, 0.405], ["H", "2i", 0.036, 0.6305, 0.2166], ["H", "2i", 0.0019, 0.2002, 0.4491], ["H", "2i", 0.0736, 0.8115, 0.752], ["H", "2i", 0.1117, 0.1708, 0.3537], ["H", "2i", 0.1184, 0.1939, 0.712], ["H", "2i", 0.1611, 0.6557, 0.9126], ["H", "2i", 0.1837, 0.5353, 0.5616], ["H", "2i", 0.2024, 0.526, 0.3483], ["H", "2i", 0.2565, 0.9414, 0.8484], ["H", "2i", 0.4291, 0.7695, 0.7389]], "relaxed_in": "r²SCAN+rVV10", "starting_structure": "a measured one from the Crystallography Open Database"}, "ground_state": {"method": "r²SCAN+rVV10", "program": "dft", "energy_above_hull_meV_per_atom": 186, "magnetic_order": "antiferromagnetic"}, "notes_on_the_results": {"notes": ["The conduction band comes within 0.02 eV of its bottom at the zone-boundary point k = (0.5, −0.5, 0.5) too.", "Electrons, whose edge lies at the zone-boundary point k = (0.5, 0, −0.5): 140 mₑ along a, 2000 at 8° from [01−1] and 3000 at 23° from [111], with a harmonic mean of 370. Their band comes within 0.02 eV of that edge at the zone-boundary point k = (0.5, −0.5, 0.5), where the gap counts as direct. Their density-of-states mass, with all bands and valleys, is 17.8 mₑ. At the edge's own wavevector, the next band of its spin lies 0.14 eV higher. Among the states within 0.1 eV of the edge, that vertical distance falls to about 0.13 eV.", "Holes, whose edge lies at the zone-boundary point k = (0.5, −0.5, 0.5): 60 mₑ along c, 500 at 8° from [1−10] and 740 at 23° from the normal to the bc plane, with a harmonic mean of 150. Their density-of-states mass, with all bands and valleys, is 20.5 mₑ. At the edge's own wavevector, the next band of its spin lies 0.13 eV lower. Among the states within 0.1 eV of the edge, that vertical distance falls to about 0.04 eV.", "HSE06 puts the conduction bottom at zone-boundary point k = (0.5, −0.5, 0), so the electrons' masses may differ from these.", "HSE06 puts the valence top at zone-boundary point k = (0.5, −0.5, 0), so the holes' masses may differ from these.", "The gap of these bands, 1.77 eV, is well under HSE06's, 3.50, but HSE06 can overstate the gaps of such compounds, so either may be the nearer."], "on_the_method": {"known_error": "We have no test on magnets or on bands as narrow as its electrons' and holes', whose masses depend strongly on the functional, and whose real carriers often hop as small polarons."}}, "run_times": {"this_property": ["r²SCAN+rVV10 single point with band energies, 5 runs (75 atoms, 60 k-points, spin-polarised): from 99 s (bands at 1 k-point) to 6.0 min (bands at 320 k-points) on 16 vCPUs (AMD EPYC), summing to 22 min.", "BoltzTraP2, band interpolation and Boltzmann transport (75 atoms, 10 bands, 320 irreducible k-points): 3 s on 4 vCPUs (AMD EPYC).", "Together these used 5.8 vCPU-hours."]}}